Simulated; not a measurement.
{"material": "amorphous SiO₂/largely crystalline HfO₂ with an oxide layer of 50% Be and 50% Ra", "family": "dipole layers between amorphous silica and largely crystalline hafnia", "design": {"dopant": "Ra", "codopant": "Be", "share": 50}, "added_cations_1e14_per_cm2": {"Be": 3.63, "Ra": 3.63}, "method": "Learned potentials made this structure. NEP89 quenched the two films, and PET-MAD relaxed them, and then, with every mass set to 25 u, melted the middle of the stack at 5000 K, held it at 3200 K for 4.5 ps, cooled it to 1400 K in 9 ps and then to 100 K, and relaxed it. r²SCAN at 500 eV (PAW, Γ point, dipole correction) then relaxed it for up to 12 steps, towards 0.12 eV/Å. Atoms tagged 0 stayed where the potentials put them, and those tagged 2 moved as one body. The undoped stacks' and crystalline oxides' values were calculated beforehand in the DFT code, with the same PAW files. A threshold shift is the vacuum step of a blank, which is the same stack with a layer of HfO₂, less this stack's.", "check_against_measurements": "This method missed its check: for six elements, differences between mean shifts were 0.32 V off, where 0.25 was allowed and predicting no change gives 0.44. That supports a large change's direction, and not its size. The other quantities are unchecked. No measured shift was compared for Be. No measured shift was compared for Ra.", "limits": "There is no silicon channel, gate metal or fixed charge, and the layer was put at the interface by hand. The potentials have no explicit long-range electrostatics. PET-MAD's energies favour large dipoles more than r²SCAN's do, so it probably exaggerates differences between layers. The slab's free faces can set its gap. The melt's height is fixed by an assumed volume for each oxide, which the added thickness mostly repeats.", "note": "This is one small glass. Its step scatters from glass to glass by 0.6 to 1.2 V, depending on the layer, so only the mean of many is a prediction. A state's shares are as the DFT code divides it among the atoms, and another division would give other shares.", "zero_of_the_shifts": "The blank only adds HfO₂ to HfO₂, which should shift nothing, yet its vacuum step lies 0.26 ± 0.05 V from that of the stack with no layer, for an unknown cause. So the zero of these shifts is unsure by about that much, and those from the blank were mostly more negative than the measured ones.", "threshold_shift_of_all_cells_V": {"mean": -0.628, "standard_error": 0.077, "cells": 128, "mean_from_the_stack_with_no_layer": -0.363}, "r2SCAN": {"vacuum_step_hafnia_less_silica_eV": -0.323, "slab_gap_eV": 3.854, "highest_filled_state_shares": {"Si": 0.0, "O": 0.93, "Hf": 0.04, "Ra": 0.02, "Be": 0.0}, "lowest_empty_state_shares": {"Si": 0.05, "O": 0.57, "Hf": 0.17, "Ra": 0.21, "Be": 0.01}, "threshold_shift_V": -0.639, "largest_force_left_eV_per_angstrom": 0.269, "dopants": {"Be": {"effective_coordination_number": 3.15, "oxygen_bond_angstrom": 1.555, "share_of_its_oxygens_on_Si": 0.82, "share_of_its_oxygens_on_Hf": 0.18}, "Ra": {"effective_coordination_number": 5.67, "oxygen_bond_angstrom": 2.792, "share_of_its_oxygens_on_Si": 0.43, "share_of_its_oxygens_on_Hf": 0.57}}, "Si_O_Si_bridges": 43, "oxygens_on_one_Si": 10, "O_O_bonds": 0}, "structure_from_the_learned_potentials": {"cell_angstrom": [10.5, 10.5, 29.0], "elements": "Si O Si O O Si Si O Si O O O O Si O Si O O O O Si O Si O O Si Si Si O O O O Si O O Si O O O Si O O O Si O Si O O O O O O O Si Si O O O O O O O Si Si Si O Si O O Si O O Hf Hf Hf Hf Hf O O O Hf Hf O Hf Hf O O O O O O Hf O O O O O O Hf Hf O Hf O O O O O O Hf O O O Hf O Hf O Hf Hf O O O O O Hf O Hf O O O O O Hf Hf O Hf Hf O O O O O O O O O O Ra O O Ra Ra Be Ra O Be O O O Be Be", "tags": "1111001010010000000001011110000101010010101000101011001100011111111100112221222221112211211212121111121211121212221211212212121212211221211121221111111111111111", "positions_angstrom": [[7.024, 4.797, 9.225], [3.805, 3.793, 11.662], [1.352, 0.769, 12.118], [9.12, 9.496, 12.39], [0.617, 8.298, 5.914], [5.634, 7.336, 8.594], [3.826, 6.483, 13.466], [6.863, 6.361, 9.044], [9.822, 8.138, 11.772], [8.092, 10.269, 7.99], [0.619, 5.64, 6.05], [4.869, 7.896, 9.9], [3.835, 1.949, 5.424], [0.667, 4.243, 6.88], [4.625, 6.351, 7.768], [8.202, 0.136, 6.396], [4.425, 3.103, 7.665], [7.179, 9.641, 5.584], [0.771, 4.534, 8.478], [8.822, 2.155, 8.624], [4.677, 1.736, 8.503], [5.578, 4.494, 9.984], [8.435, 2.931, 7.257], [2.615, 9.24, 9.498], [4.622, 5.931, 14.77], [4.261, 5.084, 10.816], [3.945, 2.211, 11.416], [1.352, 7.004, 6.51], [7.817, 1.752, 6.273], [5.42, 7.312, 5.422], [9.778, 3.491, 6.557], [0.032, 8.569, 10.347], [3.579, 0.453, 6.066], [8.329, 1.645, 12.84], [2.006, 3.444, 6.447], [3.602, 8.613, 10.59], [9.753, 10.49, 5.915], [1.272, 7.04, 8.143], [2.571, 7.83, 11.577], [5.799, 8.831, 5.988], [4.132, 9.689, 11.701], [2.869, 7.014, 5.961], [2.629, 1.74, 12.194], [7.788, 0.97, 9.038], [6.238, 1.427, 8.827], [0.658, 9.84, 6.412], [8.352, 4.614, 10.14], [2.009, 0.063, 5.857], [0.451, 5.776, 10.606], [0.725, 9.852, 8.02], [7.955, 0.453, 10.546], [6.646, 10.054, 12.745], [3.978, 0.544, 7.644], [3.627, 3.347, 6.269], [9.423, 5.315, 11.131], [0.939, 0.446, 10.577], [5.976, 8.555, 7.581], [4.214, 4.76, 5.67], [7.401, 4.099, 7.78], [2.311, 5.892, 13.332], [8.845, 6.807, 11.541], [3.852, 1.819, 9.872], [9.533, 2.739, 13.186], [1.431, 5.785, 9.274], [8.008, 0.193, 12.146], [4.622, 6.126, 12.036], [1.033, 9.631, 9.59], [9.631, 4.142, 12.262], [4.566, 9.791, 5.506], [4.319, 6.324, 6.166], [0.288, 1.704, 12.902], [2.964, 5.563, 9.866], [6.924, 4.399, 22.046], [9.511, 2.646, 23.145], [4.261, 9.648, 23.137], [2.589, 4.264, 18.141], [9.513, 9.646, 23.142], [8.364, 0.899, 23.57], [5.515, 6.147, 21.562], [2.793, 6.148, 21.757], [1.677, 4.399, 22.048], [5.37, 6.217, 19.386], [6.775, 6.084, 17.932], [0.04, 2.616, 19.459], [9.51, 6.145, 23.144], [5.555, 4.402, 23.521], [9.459, 7.875, 19.417], [9.374, 4.371, 19.779], [0.304, 7.901, 23.511], [1.415, 7.909, 19.932], [3.883, 2.612, 17.755], [1.677, 7.899, 22.041], [1.411, 0.861, 19.794], [8.363, 4.399, 23.572], [1.389, 9.511, 17.878], [0.304, 4.394, 23.518], [4.105, 6.59, 17.46], [2.522, 0.806, 16.039], [2.715, 7.922, 18.332], [2.715, 0.842, 18.034], [3.933, 9.551, 17.82], [6.926, 7.894, 22.042], [5.185, 1.587, 12.198], [2.79, 2.651, 21.761], [6.65, 2.646, 17.94], [1.356, 2.651, 17.904], [8.138, 7.929, 16.025], [0.266, 2.641, 21.562], [5.234, 2.655, 19.385], [8.045, 6.145, 21.751], [4.134, 7.86, 19.741], [5.511, 2.657, 21.561], [6.927, 0.899, 22.043], [2.79, 9.649, 21.749], [0.036, 9.664, 19.426], [5.553, 0.9, 23.51], [7.962, 0.932, 18.376], [5.307, 9.63, 19.42], [8.364, 7.892, 23.57], [9.278, 5.883, 17.747], [8.04, 2.65, 21.756], [3.114, 7.902, 23.568], [9.366, 0.9, 19.815], [4.261, 2.65, 23.147], [1.392, 4.372, 19.875], [1.675, 0.898, 22.043], [9.22, 9.897, 17.786], [3.114, 0.897, 23.568], [1.504, 6.192, 17.983], [0.263, 9.65, 21.557], [5.555, 7.899, 23.514], [8.011, 7.858, 17.951], [7.966, 4.345, 18.355], [3.113, 4.402, 23.578], [4.262, 6.149, 23.147], [0.052, 6.114, 19.434], [5.513, 9.644, 21.554], [6.656, 0.894, 19.915], [9.129, 2.613, 17.899], [6.648, 4.405, 19.91], [0.27, 6.144, 21.564], [3.724, 8.097, 13.802], [0.304, 0.894, 23.516], [8.037, 9.646, 21.76], [9.602, 3.233, 14.683], [4.184, 0.886, 19.559], [0.209, 10.346, 15.436], [6.673, 7.909, 19.817], [1.738, 10.002, 13.039], [5.831, 8.789, 15.314], [0.031, 5.613, 15.3], [5.333, 0.076, 12.164], [3.698, 2.661, 14.872], [6.69, 9.702, 17.884], [3.875, 5.8, 16.127], [2.773, 4.704, 16.168], [0.315, 7.556, 12.909], [4.169, 4.513, 19.403], [1.598, 6.893, 12.395], [2.949, 9.017, 12.791]]}, "structure_after_r2SCAN": {"cell_angstrom": [10.5, 10.5, 29.0], "elements": "Si O Si O O Si Si O Si O O O O Si O Si O O O O Si O Si O O Si Si Si O O O O Si O O Si O O O Si O O O Si O Si O O O O O O O Si Si O O O O O O O Si Si Si O Si O O Si O O Hf Hf Hf Hf Hf O O O Hf Hf O Hf Hf O O O O O O Hf O O O O O O Hf Hf O Hf O O O O O O Hf O O O Hf O Hf O Hf Hf O O O O O Hf O Hf O O O O O Hf Hf O Hf Hf O O O O O O O O O O Ra O O Ra Ra Be Ra O Be O O O Be Be", "tags": "1111001010010000000001011110000101010010101000101011001100011111111100112221222221112211211212121111121211121212221211212212121212211221211121221111111111111111", "positions_angstrom": [[7.023, 4.793, 9.225], [3.818, 3.846, 11.638], [1.35, 0.74, 12.093], [9.102, 9.403, 12.332], [0.617, 8.298, 5.914], [5.634, 7.336, 8.594], [4.097, 6.55, 13.364], [6.863, 6.361, 9.044], [9.864, 8.063, 11.754], [8.092, 10.269, 7.99], [0.619, 5.64, 6.05], [4.895, 7.959, 9.86], [3.835, 1.949, 5.424], [0.667, 4.243, 6.88], [4.625, 6.351, 7.768], [8.202, 0.136, 6.396], [4.425, 3.103, 7.665], [7.179, 9.641, 5.584], [0.771, 4.534, 8.478], [8.822, 2.155, 8.624], [4.677, 1.736, 8.503], [5.57, 4.457, 9.91], [8.435, 2.931, 7.257], [2.606, 9.245, 9.45], [5.067, 5.951, 14.51], [4.279, 5.086, 10.757], [3.898, 2.259, 11.454], [1.352, 7.004, 6.51], [7.817, 1.752, 6.273], [5.42, 7.312, 5.422], [9.778, 3.491, 6.557], [0.035, 8.478, 10.298], [3.579, 0.453, 6.066], [8.255, 1.593, 12.796], [2.006, 3.444, 6.447], [3.633, 8.678, 10.535], [9.753, 10.49, 5.915], [1.272, 7.04, 8.143], [2.671, 7.887, 11.552], [5.799, 8.831, 5.988], [4.181, 9.785, 11.59], [2.869, 7.014, 5.961], [2.49, 1.848, 12.069], [7.788, 0.97, 9.038], [6.238, 1.427, 8.827], [0.658, 9.84, 6.412], [8.332, 4.583, 10.161], [2.009, 0.063, 5.857], [0.43, 5.696, 10.584], [0.725, 9.852, 8.02], [7.961, 0.406, 10.517], [6.642, 10.059, 12.733], [3.978, 0.544, 7.644], [3.627, 3.347, 6.269], [9.438, 5.233, 11.152], [0.86, 0.379, 10.578], [5.976, 8.555, 7.581], [4.214, 4.76, 5.67], [7.401, 4.099, 7.78], [2.549, 6.038, 13.363], [8.879, 6.721, 11.606], [3.902, 1.835, 9.894], [9.491, 2.62, 13.205], [1.425, 5.78, 9.279], [8.018, 0.115, 12.107], [4.746, 6.173, 11.867], [1.016, 9.586, 9.584], [9.65, 4.037, 12.273], [4.566, 9.791, 5.506], [4.319, 6.324, 6.166], [0.216, 1.546, 12.951], [2.965, 5.576, 9.829], [7.987, 3.628, 21.713], [10.575, 1.874, 22.812], [5.324, 8.877, 22.805], [3.679, 3.488, 17.774], [10.577, 8.874, 22.809], [9.428, 0.128, 23.237], [6.578, 5.375, 21.229], [3.857, 5.376, 21.424], [2.741, 3.627, 21.716], [6.386, 5.449, 19.046], [7.796, 5.263, 17.61], [1.131, 1.851, 19.126], [10.574, 5.373, 22.811], [6.618, 3.63, 23.188], [10.526, 7.138, 19.089], [10.441, 3.596, 19.381], [1.368, 7.129, 23.178], [2.464, 7.145, 19.598], [4.972, 1.857, 17.602], [2.741, 7.128, 21.708], [2.485, 0.132, 19.486], [9.427, 3.627, 23.24], [2.489, 8.823, 17.557], [1.368, 3.623, 23.186], [5.186, 5.892, 17.209], [3.983, 0.204, 15.756], [3.762, 7.179, 18.026], [3.884, 0.058, 17.723], [5.036, 8.765, 17.513], [7.99, 7.122, 21.71], [5.13, 1.62, 12.267], [3.854, 1.879, 21.428], [7.689, 1.851, 17.558], [2.411, 1.861, 17.521], [8.935, 7.137, 15.74], [1.33, 1.869, 21.23], [6.331, 1.903, 19.105], [9.108, 5.373, 21.418], [5.171, 7.11, 19.463], [6.575, 1.885, 21.228], [7.991, 0.127, 21.71], [3.854, 8.878, 21.416], [1.109, 8.907, 19.079], [6.617, 0.129, 23.177], [9.029, 0.144, 18.084], [6.371, 8.851, 19.114], [9.428, 7.12, 23.237], [10.29, 5.2, 17.456], [9.103, 1.879, 21.423], [4.178, 7.131, 23.235], [10.435, 0.133, 19.508], [5.325, 1.879, 22.814], [2.451, 3.586, 19.534], [2.738, 0.127, 21.71], [10.288, 9.15, 17.448], [4.177, 0.126, 23.236], [2.585, 5.424, 17.64], [1.326, 8.878, 21.224], [6.618, 7.128, 23.181], [9.01, 7.104, 17.662], [9.03, 3.577, 17.968], [4.177, 3.63, 23.245], [5.326, 5.378, 22.814], [1.12, 5.358, 19.074], [6.577, 8.873, 21.221], [7.73, 0.154, 19.608], [10.208, 1.79, 17.545], [7.735, 3.584, 19.558], [1.333, 5.372, 21.231], [4.067, 8.159, 13.68], [1.368, 0.122, 23.184], [9.1, 8.874, 21.428], [9.427, 3.097, 14.704], [5.279, 0.089, 19.285], [1.29, 10.746, 15.508], [7.73, 7.133, 19.474], [1.895, 10.004, 12.98], [6.521, 8.248, 15.128], [0.228, 5.506, 14.845], [5.343, 0.118, 12.151], [5.811, 1.989, 15.031], [7.74, 8.974, 17.59], [4.826, 5.234, 15.829], [4.223, 3.844, 15.893], [0.422, 7.538, 12.841], [5.217, 3.777, 19.112], [1.793, 7.025, 12.467], [3.179, 9.085, 12.782]]}, "run_times": ["melt and quench of 2 cells with the learned potential PET-MAD, 64 runs (160 atoms): 2,158 to 6,108 s each on 4 vCPUs (AMD EPYC, Intel Xeon).", "r²SCAN relaxation, 128 runs (160 atoms): 242 to 1,417 s each on 16 vCPUs (AMD EPYC, Intel Xeon).", "HSE06 single point, 4 runs (160 atoms): 644 to 973 s each on 16 vCPUs (AMD EPYC, Intel Xeon)."]}